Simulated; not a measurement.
{"formula": "Pd3CuAu2", "space_group": "Cmmm", "property": "optical response and colour of a metal", "method": {"name": "r²SCAN", "program": "dft", "known_error": "In our tests on 21 metals, its reflectance near 633 nm missed the measured one by 4 percentage points in the median, but by 19 to 28 in copper, TiN and AuAl₂, and in an earlier test by 38 in VN."}, "notes": ["The spectrum is that of independent particles, without local fields or spin–orbit coupling. The free electrons' damping isn't calculated, but taken as 0.1 eV. The transitions between bands are smeared by 0.1 eV, and their lifetimes, which would smooth peaks and dips, are left out.", "A reflectance is a flat surface's at normal incidence, and the colour is that of its mirror reflection in daylight. They and ε are means over polarisations. The film is free-standing and has that mean ε, and the sunlight is AM1.5G. The sphere is far smaller than the wavelength, and a value for a range is a mean over photon energy.", "r²SCAN puts the filled d bands of Au too high, so any transitions from them begin too low, in a true metal by some tenths of an eV.", "The lowest plasmon is taken as the first energy at which ε₁ rises through zero with an ε₂ under 2, or under 5 if that zero is sharp."], "structure": {"cell": {"a": 3.969, "b": 11.949, "c": 7.712}, "sites": [["Pd", "4k", 0, 0, 0.2412], ["Pd", "8n", 0, 0.3298, 0.2325], ["Cu", "4i", 0, 0.1669, 0], ["Au", "2b", 0.5, 0, 0], ["Au", "2c", 0.5, 0, 0.5], ["Au", "4j", 0, 0.1672, 0.5]], "relaxed_in": "r²SCAN", "starting_structure": "a calculated one from the Alexandria database"}, "values": {"unscreened_plasma_energy_of_free_electrons_eV": 6.08, "least_unscreened_plasma_energy_over_polarisations_eV": 5.71, "polarisation_of_plasmon_and_onset": "none, as they are those of the mean ε", "lowest_plasmon_eV": null, "interband_onset_eV": null, "reflectance_percent": {"450 nm": 51, "550 nm": 59, "633 nm": 64, "650 nm": 64}, "permittivity_at_633_nm": {"ε1": -9.0, "ε2": 16}, "interband_ε2": {"0.5 eV": 35, "0.75 eV": 30, "1 eV": 27, "1.25 eV": 24, "1.5 eV": 22, "2 eV": 15, "3 eV": 11, "5 eV": 5.0}, "plasmonic_quality_−ε1/ε2_at_633_nm": 0.56, "colour_CIELAB": {"L*": 81, "a*": 1, "b*": 7, "C*": 7}, "sunlight_absorbed_by_an_opaque_piece_percent": 33, "daylight_through_a_10_nm_film_percent": 29, "width_of_hyperbolic_range_eV": 0.0, "absorption_of_a_small_sphere_in_water_um2_per_um3": {"400 to 700 nm": 20, "700 to 1350 nm": 4.8}, "mean_interband_ε2_from_800_to_2500_nm": 27}, "ground_state": {"method": "r²SCAN", "program": "dft", "energy_above_hull_meV_per_atom": 22, "magnetic_order": "none"}, "notes_on_the_results": {"notes": ["The free electrons' plasma energy is 6.08 eV (6.3 along a, 6.3 along b and 5.7 along c). The mean ε₁ first rises through zero at 7.08 eV, but with an ε₂ of 3.2 that is too damped to count as a plasmon. With such a loss a zero counts only if its width is under a fifth of its energy, and this one's width is 7.03 eV. The mean ε has no plasmon up to 24 eV.", "The mean ε₂ of the transitions between bands is already over 1 at 0.3 eV, the lowest energy that is looked at, so no onset is given.", "At 633 nm, depending on the polarisation, it reflects 64% along a, 64% along b and 62% along c, a contrast of 2 points.", "The absorption of a small sphere of it in water has no strong, clear peak between 0.5 and 5 eV, but rises to 89 μm² per μm³ by 5 eV. The sphere's plasmon needs ε₁ near −3.5 and a small ε₂.", "From 6.96 eV to 7.16 eV, ε₁ is negative for one polarisation and positive for another. But to count as hyperbolic it has to be larger in size than ε₂ in both, and no such range is 0.05 eV wide. Within that stretch it comes nearest at 7.05 eV, where ε is −0.11 + 3.3i along a, −0.07 + 3.3i along b and 0.11 + 3.2i along c."]}, "run_times": {"this_property": ["r²SCAN single point with independent-particle optics (12 atoms, 324 k-points, 199 bands, k·p interpolation between the k-points): 3.8 min on 4 vCPUs (AMD EPYC)."]}}